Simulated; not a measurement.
{"formula": "Na5V3F12", "space_group": "P-62m", "property": "plasma frequency and Fermi velocity", "method": {"name": "r²SCAN+U (U = 1 eV on V)", "program": "The DFT code and BoltzTraP2 26.3.1", "known_error": "In our tests on 28 metals, its plasma frequencies missed the measured ones by 13% in the median and were mostly too high, most of all in the magnets Fe and FeSn, at 1.7 and 2.6 times the measured."}, "notes": ["BoltzTraP2 interpolated the bands from 210 irreducible k-points. The sums over the Fermi surface are at 300 K, without spin–orbit coupling. The plasma frequency is Drude's, unscreened. All electrons are taken to have one mean free path λ, which isn't calculated. Correlations that make electrons heavier are left out.", "These figures depend on the U, and this method can leave a real Mott insulator metallic.", "These are the figures of the magnetic order that is given, and can change much with that order.", "The remaining notes are on the crystal's structure and ground state.", "r²SCAN+U can choose the wrong magnetic order, or give one to a crystal that really has none."], "caution": "Some of these results are doubtful; see the notes after them.", "values": {"plasma_frequency_eV": 0.63, "rms_fermi_velocity_1e5_m_per_s": 0.8, "resistivity_times_mean_free_path_1e-16_ohm_m2": 101, "lowest_plasma_frequency_eV": 0.01, "highest_plasma_frequency_eV": 1.1, "resistivity_times_mean_free_path_along_best_axis_1e-16_ohm_m2": 33.6, "resistivity_times_mean_free_path_along_worst_axis_1e-16_ohm_m2": null, "spin_polarisation_of_current_percent": 100}, "structure": {"cell": {"a": 9.414, "c": 3.188}, "sites": [["Na", "2c", "1/3", "2/3", 0], ["Na", "3f", 0.2953, 0, 0], ["V", "3g", 0.6699, 0, 0.5], ["F", "3f", 0.5353, 0, 0], ["F", "3f", 0.8081, 0, 0], ["F", "6k", 0.2016, 0.4468, 0.5]], "relaxed_in": "r²SCAN+U (U = 1 eV on V)", "starting_structure": "a calculated one from the Alexandria database"}, "ground_state": {"method": "r²SCAN+U", "program": "dft", "energy_above_hull_meV_per_atom": 13, "magnetic_order": "ferromagnetic", "kind_of_order_is_decided_in_this_method": false}, "notes_on_the_results": {"notes": ["The plasma frequency is 0.01 eV in the ab plane and 1.10 along c, with a root mean square of 0.63.", "The resistivity times λ is over 100000 × 10⁻¹⁶ Ω m² in the ab plane and 33.6 along c, with a harmonic mean of 101. A product of over 999 isn't given as a value, since it is only rough, and the k-mesh's noise can make it far too low.", "The mean plasma frequency is 0.63 eV for the majority spin and 0.00 eV for the minority spin, which add in squares. In these sums the two spins have 0.29 and 0.00 states per eV and atom. With one relaxation time, the current's spin polarisation is 100%, in favour of the majority spin.", "A plasma frequency under 0.2 eV may be mostly the k-mesh's noise.", "Its free electrons move almost only along one direction. Such a metal often opens a gap by a Peierls distortion, which needs a larger cell or less symmetry than the relaxation allows.", "In this method it has few carriers, whose number rests on a slight overlap of the bands, so these figures are only rough.", "The remaining notes are on the crystal's structure and ground state.", "The magnetic order is undecided, since the lowest states are too close to rank with confidence.", "The crystal comes out as a metal with its U, which suits insulators: a U favours moments, and an order of charges or orbitals that would open a gap can be missed."]}, "run_times": {"this_property": ["r²SCAN+U single point with band energies, 5 runs (20 atoms, 576 k-points, spin-polarised): from 50 s (bands at 40 k-points) to 2.1 min (bands at 320 k-points) on 16 vCPUs (Intel Xeon), summing to 7.1 min.", "BoltzTraP2, band interpolation and Boltzmann transport, 3 runs (20 atoms, 3 bands): from 2 s (40 irreducible k-points) to 3 s (88 irreducible k-points) on 4 vCPUs (AMD EPYC), summing to 7 s.", "Together these used 1.9 vCPU-hours."]}}